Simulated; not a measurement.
{"formula": "Ba2AgIn4Ga3", "space_group": "P-4m2", "property": "plasma frequency and Fermi velocity", "method": {"name": "r²SCAN", "program": "The DFT code and BoltzTraP2 26.3.1", "known_error": "In our tests on 28 metals, its plasma frequencies missed the measured ones by 13% in the median and were mostly too high, most of all in the magnets Fe and FeSn, at 1.7 and 2.6 times the measured."}, "notes": ["BoltzTraP2 interpolated the bands from 9338 irreducible k-points. The sums over the Fermi surface are at 300 K, without spin–orbit coupling. The plasma frequency is Drude's, unscreened. All electrons are taken to have one mean free path λ, which isn't calculated. Correlations that make electrons heavier are left out."], "structure": {"cell": {"a": 4.776, "c": 11.559}, "sites": [["Ba", "2g", 0, 0.5, 0.2481], ["Ag", "1a", 0, 0, 0], ["In", "1c", 0.5, 0.5, 0.5], ["In", "1d", 0, 0, 0.5], ["In", "2g", 0, 0.5, 0.8736], ["Ga", "1b", 0.5, 0.5, 0], ["Ga", "2g", 0, 0.5, 0.6361]], "relaxed_in": "r²SCAN", "starting_structure": "a calculated one from the Alexandria database"}, "values": {"plasma_frequency_eV": 3.74, "rms_fermi_velocity_1e5_m_per_s": 6.61, "resistivity_times_mean_free_path_1e-16_ohm_m2": 24.5, "lowest_plasma_frequency_eV": 2.7, "highest_plasma_frequency_eV": 4.17, "resistivity_times_mean_free_path_along_best_axis_1e-16_ohm_m2": 19.9, "resistivity_times_mean_free_path_along_worst_axis_1e-16_ohm_m2": 45.8}, "ground_state": {"method": "r²SCAN", "program": "dft", "energy_above_hull_meV_per_atom": 28, "magnetic_order": "none"}, "notes_on_the_results": {"notes": ["The plasma frequency is 4.17 eV in the ab plane and 2.70 along c, with a root mean square of 3.74. On their own k-mesh, these sums have 0.32 states per eV and atom at the Fermi level.", "The resistivity times λ is 19.9 × 10⁻¹⁶ Ω m² in the ab plane and 45.8 along c, with a harmonic mean of 24.5."]}, "run_times": {"this_property": ["r²SCAN single point with band energies (10 atoms, 192 k-points, bands at 40 k-points): 27 s on 4 vCPUs (AMD EPYC).", "r²SCAN single point with band energies, 16 runs (10 atoms, 192 k-points): from 13 s (bands at 90 k-points) to 1.9 min (bands at 2,334 k-points) on 16 vCPUs, summing to 15 min.", "BoltzTraP2, band interpolation and Boltzmann transport, 5 runs (10 atoms, 4 bands): from 4 s (90 irreducible k-points) to 13 s (1,260 irreducible k-points) on 4 vCPUs (AMD EPYC), summing to 34 s.", "BoltzTraP2, band interpolation and Boltzmann transport, 2 runs (10 atoms, 4 bands): 57 s (3,410 irreducible k-points) and 7.2 min (9,338 irreducible k-points) on 32 vCPUs.", "Together these used 8.5 vCPU-hours."]}}